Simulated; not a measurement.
{"property": "capture of carriers at a defect's level", "host": "rock-salt MgO", "formula": "MgO", "space_group": "Fm-3m", "defect": "P on a site of O", "symbol": "P_O", "level": "(+2/+1)", "series": ["Capture at the levels of P_O in rock-salt MgO", "Capture at the (+2/+1) level of P_O in rock-salt MgO, alone and with a neighbouring defect", "Capture at the (+2/+1) level of defects on a site of O in rock-salt MgO", "Capture at the (+2/+1) level of P on an anion's site, in several hosts"], "method": "Every value is calculated by DFT, and not measured, in our plane-wave PAW DFT code. Each is under its method's name: the screened hybrid HSE06; DD-r²SCAN, which is r²SCAN with a share of 1/ε∞ = 0.333 of unscreened exact exchange; the middle-range hybrid HISS; or plain r²SCAN, whose gap is too narrow. The cell has 160 sites, on r²SCAN's lattice, with one mean-value k-point and smooth cutoffs centred on 510 eV (HSE06 and HISS) and 540 eV (DD-r²SCAN and r²SCAN). Each charge's start came from a search of many sites, shapes and spins in r²SCAN and HSE06. HSE06 relaxed those starts. To find two states that a downhill path joins, one charge's structure is then given the other charge and relaxed. Each method relaxed both states at those spins, and followed each along the line through the minima, with closed shells kept unpolarised. Lower electronic states were searched for at both minima's structures, and not at the other points. The points take a looser SCF tolerance than the default, which moved a test's energy by under 0.2 meV. Where the carrier leaves its orbital on the defect, the difference of the two curves is extended as a straight line. Levels have Kumagai and Oba's correction (Phys. Rev. B 89, 195205), and count from that method's own band edges. The ions beyond the cell are added, as a second vibration that a point charge displaces, to the relaxation energies, Huang–Rhys factors, light, barriers and cross-sections. Cross-sections follow Alkauskas, Yan and Van de Walle (Phys. Rev. B 90, 075202), on each method's anharmonic curves. All take HSE06's electron–phonon coupling with the bands within 26 meV of the edge, uncorrected for the cell's charge, and a point charge's Sommerfeld factor at HSE06's harmonic mean mass. That analysis is by our own code. There is no spin–orbit coupling, dispersion term, vibrational entropy or narrowing of the gap by vibrations.", "lab_check": {"result": "This kind missed most of the marks that were set before it was compared with measurements. Only its levels passed. The figures are HSE06's, mostly for Si, Ge and GaN, and no gate oxide or silicon nitride was checked.", "levels": "Passed in HSE06 and DD-r²SCAN, and missed in the other two. 55 of 57 were found, and missed by 0.13 eV on average (10% of the gap), and by up to 0.67. DD-r²SCAN's missed by 0.13, HISS's by 0.18 and r²SCAN's by 0.28. Differences within a host missed by 0.14 eV, which is 90% of their mean size, though those over 0.2 eV had the right sign in 93% of pairs. The only three in oxides (Ga₂O₃ and ZnO) were all about 0.4 eV too shallow (34 to 71% of their depth). HSE06's gaps of GaN and AlN are 8% too narrow, and the other hybrids' 5 to 16% too wide. Oxides' gaps may be further off.", "relaxation_energies": "Missed. 20 were too large by 0.17 eV on average (53% of the measured mean), as an offset and not a factor, and the other hybrids' were larger still. In GaN about 0.07 eV of that comes from how the measured ones are defined. Changes within a host were good to 28%, and those over 0.1 eV had the right sign in 96% of pairs. Ten phonon energies were 37% too low, largely as they leave out the ions beyond the cell.", "light": "Missed. All 16 energies were too low, by 0.45 eV on average (17%; DD-r²SCAN's missed by 12% and HISS's by 11%) and by up to 1.3 in ZnO, though changes over 0.2 eV within a host all had the right sign. Ten widths in GaN were within 11% on average, but their order was unreliable.", "cross_sections": "Missed badly. 30 of 44 got a value. The 16 that release under three times their relaxation energy were off by a median factor of 10, and by up to 10⁵. The other 14 were off by a median factor of about 6,000, and by up to 10¹⁰ or more, nearly all too low, as were all 7 at attractive centres.", "barriers": "Missed. The cross-sections' own had a value for only 11, which missed by 0.02 eV on average, or as much as their size. Of the 16 classical barriers on the curves, 8 were under 0.1 eV, and the rest were 0.12 to 2.3 eV. So a high barrier or a small cross-section here doesn't show that the real capture is slow."}, "known_error": "A random sample, of 69 levels of 25 defects, was repeated in HSE06 in a cell about twice as large, at one k-point. In gaps over 2 eV the levels moved by 0.3% of the gap on average, the relaxation energies by 1.5% of their mean and the barriers by 5% of theirs. In narrower gaps those were 1.3%, 7% and 27%, the last mostly in a few cases. Cross-sections typically moved under twofold, but at worst by over 10⁵ (in Ge). By the later, fuller set of those repeats, about one in nine distances between the minima, and one in seven Huang–Rhys factors, moved by 10% or more. Searching 26 crossings in all coordinates changed their barriers by about 20% of their mean, and lowered 5 by over 0.1 eV. In a small cell, VASP's HSE06 repeated 172 sums of the two relaxation energies to 0.3% of their mean in the wider gaps, and to 0.5% in the narrower. In one more it ended in another electronic state, and was 55% higher. A barrier that rests on an extended curve is rough. Searching 47 defects again, with three times the random moves, found a state that was over 0.1 eV lower at 5 of their 154 stable charges (3%), all in oxides.", "definitions": "Q is the mass-weighted distance along the straight line from the higher charge's minimum (x = 0) to the lower's (x = 1). A charge's relaxation energy is its energy at the other's structure above its own minimum. Its phonon energy is from the cell's curvature along Q about that minimum, and its Huang–Rhys factor counts the phonons in its relaxation. A barrier on the curves is the least classical energy at which the two states meet, with the carrier at its band's edge. Tunnelling or a crossing off the line can make a real activation energy far lower, and a repulsive centre's field adds to it. Marcus's is (released − λ)²/4λ, for the mean relaxation energy λ, where the two are within twofold. A capture is inverted if it releases more than the final charge's relaxation energy. Light's energies are vertical ones, between the level and that band's edge. They're given where they lie in the gap and both charges keep the carrier on the defect, and don't show that it glows. A width is at half height, for a Gaussian. It takes one vibration along the line for all those in the cell, and so is narrower than they would give wherever soft and stiff ones both take part. A cross-section is for direct capture by many phonons alone, into one final structure, and is the coefficient over √(3kT/m), with the density-of-states mass. It leaves out capture through excited or hydrogen-like states, other vibrations, Auger capture and light, so a real one can be far larger. The carrier is taken to be in its band, though many oxides trap holes by themselves. A host's atom between the sites, with an empty site beside it, has sometimes just swung aside by about 1 Å, with its bonds whole. A small v is a vacancy.", "notes_with_values_in_HSE06_unless_they_name_another_method": ["Some of these results are doubtful; see the notes after them."], "band_gap_eV": {"HSE06": 6.54, "DD-r²SCAN": 8.62, "HISS": 7.81, "r²SCAN": 5.69}, "level_above_valence_band_eV": {"HSE06": 1.74, "DD-r²SCAN": 2.77, "HISS": 2.35, "r²SCAN": 0.77}, "distance_between_the_minima_u½Å": {"HSE06": 5.01, "DD-r²SCAN": 5.08, "HISS": 5.07, "r²SCAN": 4.91}, "longest_move_of_an_atom_Å": {"HSE06": 0.75, "DD-r²SCAN": 0.78, "HISS": 0.77, "r²SCAN": 0.73}, "part_of_each_relaxation_energy_from_ions_beyond_the_cell_eV": 0.42, "states": [{"charge": 2, "net_spin_μB": 1, "structure_in_HSE06": "One P lies 0.47 Å from a 6-fold site of O, with 1 O at 1.74 Å and 4 Mg at 2.24 to 2.41 Å. Of the host's other atoms, these have drawn apart: Mg–O from 2.10 to 2.86 Å and O–Mg from 2.10 to 2.85 Å.", "relaxation_energy_eV": {"HSE06": 1.75, "DD-r²SCAN": 1.96, "HISS": 2.07, "r²SCAN": 1.19}, "phonon_energy_meV": {"HSE06": 69, "DD-r²SCAN": 75, "HISS": 75, "r²SCAN": 62}, "Huang_Rhys_factor": {"HSE06": 24.0, "DD-r²SCAN": 25.0, "HISS": 27.0, "r²SCAN": 17.0}}, {"charge": 1, "net_spin_μB": 2, "structure_in_HSE06": "One P lies on a 6-fold site of O, with 6 Mg at 2.35 Å and 6 O at 2.96 Å. Only an atom's twelve nearest neighbours are counted, and others may be as near as the last.", "relaxation_energy_eV": {"HSE06": 3.33, "DD-r²SCAN": 3.56, "HISS": 3.6, "r²SCAN": 3.33}, "phonon_energy_meV": {"HSE06": 37, "DD-r²SCAN": 38, "HISS": 38, "r²SCAN": 37}, "Huang_Rhys_factor": {"HSE06": 83.0, "DD-r²SCAN": 87.0, "HISS": 88.0, "r²SCAN": 82.0}}], "electron_capture": {"reaction": "P_O(+2) + e⁻ → P_O(+1)", "centre": "attractive", "energy_released_eV": {"HSE06": 4.8, "DD-r²SCAN": 5.86, "HISS": 5.46, "r²SCAN": 4.92}, "barrier_on_the_curves_eV": {"HSE06": 0.63, "DD-r²SCAN": 1.66, "HISS": 1.02, "r²SCAN": 0.68}, "Marcus's_barrier_eV": {"HSE06": 0.5, "DD-r²SCAN": 0.87, "HISS": 0.6}, "emitted_light_eV": {"HSE06": 1.47, "DD-r²SCAN": 2.3, "HISS": 1.86, "r²SCAN": 1.59}, "its_width_at_0_K_eV": {"HSE06": 0.68, "DD-r²SCAN": 0.7, "HISS": 0.7, "r²SCAN": 0.7}, "absorbed_light_that_frees_the_carrier_eV": {"DD-r²SCAN": 7.82, "HISS": 7.53}, "doubts_on_the_cross_section": "In HSE06, DD-r²SCAN, HISS and r²SCAN the curves cross close to the minimum at which the coupling was taken, where a coupling that is linear in the move vanishes, so the cross-section may be off tenfold or more, mostly by being too small. An attractive centre often captures much faster through its hydrogen-like states.", "direct_multiphonon_cross_section_at_300_K_cm²": {"HSE06": 2.1e-17, "DD-r²SCAN": 9.8e-22, "HISS": 4.1e-19, "r²SCAN": 9.6e-18}, "its_range_among_the_hybrids_in_decades": 4.3, "in_HSE06": {"coupling_eV_per_u½Å": 0.25, "coupling_taken_at": "P_O(+2)", "Sommerfeld_factor_at_300_K": 20.0, "coefficient_at_300_K_cm³_per_s": 4.1e-10, "cross_section_cm²": {"150 K": 2.5e-17, "450 K": 3.2e-17}, "its_activation_energy_near_300_K_eV": 0.01}}, "hole_capture": {"reaction": "P_O(+1) + h⁺ → P_O(+2)", "centre": "repulsive", "energy_released_eV": {"HSE06": 1.74, "DD-r²SCAN": 2.77, "HISS": 2.35, "r²SCAN": 0.77}, "barrier_on_the_curves_eV": {"HSE06": 0.0, "DD-r²SCAN": "not found, as the level stops moving", "HISS": 0.04, "r²SCAN": 0.1}, "Marcus's_barrier_eV": {"HSE06": 0.06, "DD-r²SCAN": 0.0, "HISS": 0.02}, "emitted_light_eV": {"DD-r²SCAN": 0.8, "HISS": 0.28}, "absorbed_light_that_frees_the_carrier_eV": {"HSE06": 5.07, "DD-r²SCAN": 6.33, "HISS": 5.95, "r²SCAN": 4.1}, "direct_multiphonon_cross_section_at_300_K_cm²": {"HSE06": 4.7e-17, "HISS": 1.6e-17, "r²SCAN": 4.5e-18}, "its_range_among_the_hybrids_in_decades": 0.5, "in_HSE06": {"coupling_eV_per_u½Å": 0.02, "coupling_taken_at": "P_O(+2)", "Sommerfeld_factor_at_300_K": 0.0013, "coefficient_at_300_K_cm³_per_s": 3.6e-10, "cross_section_cm²": {"150 K": 6.6e-18, "450 K": 1.1e-16}, "its_activation_energy_near_300_K_eV": 0.06}}, "agreement_between_methods": {"the_level_lies": {"in the gap's lower half": "HSE06, DD-r²SCAN, HISS and r²SCAN"}, "the_lower_barrier_on_the_curves_is": {"the hole's": "HSE06, HISS and r²SCAN"}, "the_electron's_capture_is": {"inverted": "HSE06, DD-r²SCAN, HISS and r²SCAN"}, "the_hole's_capture_is": {"not inverted": "HSE06 and r²SCAN", "inverted": "DD-r²SCAN and HISS"}, "range_of_λ_among_the_hybrids_as_percent_of_its_mean": 11}, "atoms_in_HSE06": {"orbital_that_takes_the_carrier": "By Löwdin's projections at x = 0.43 and one k-point, which can make like atoms differ, it has 56% on P1 (mostly p) and 23% on O1 (mostly p), and 1% on the half of the atoms that is furthest from the defect.", "bonds_and_near_distances_that_change_most_Å_from_+2_to_+1": ["O1–P1 1.735 → 2.957", "Mg8–O1 2.857 → 2.138", "O1–Mg7 2.851 → 2.140", "Mg6–P1 2.591 → 2.349", "Mg5–P1 2.586 → 2.350", "Mg1–O2 1.944 → 2.119"], "columns": "atom | place at x = 0, in Å from the defect's middle | move to x = 1, in Å | moments at x = 0 and 1, in μB | Bader charges likewise", "nearest_atoms": ["P1 | 0.00 0.00 0.00 | -0.33 0.00 0.34 | 0.52 1.05 | -0.31 -1.09", "O1 | 1.23 0.00 -1.23 | 0.53 0.00 -0.53 | 0.05 0.07 | -1.59 -1.70", "Mg1 | -0.62 0.00 -2.15 | 0.25 0.04 0.13 | 0.01 0.05 | 1.71 1.72", "Mg2 | 2.15 0.00 0.63 | -0.13 -0.04 -0.24 | 0.01 0.05 | 1.71 1.72", "Mg3 | -0.36 -2.36 0.37 | 0.08 0.01 0.01 | 0.06 0.05 | 1.72 1.72", "Mg4 | -0.37 2.36 0.37 | -0.01 -0.01 -0.08 | 0.06 0.05 | 1.72 1.72", "Mg5 | -2.57 0.00 0.26 | -0.11 0.04 0.03 | 0.01 0.05 | 1.73 1.72", "Mg6 | -0.27 0.00 2.58 | -0.02 -0.04 0.11 | 0.01 0.05 | 1.73 1.72", "O2 | -2.55 0.00 -1.86 | 0.06 0.01 0.04 | 0.00 0.01 | -1.74 -1.73", "O3 | -2.36 0.00 2.36 | -0.07 0.00 0.06 | 0.00 0.07 | -1.72 -1.70", "Mg7 | 1.75 0.00 -4.03 | 0.04 0.00 0.13 | 0.00 0.00 | 1.73 1.74", "Mg8 | 4.04 0.00 -1.74 | -0.14 0.00 -0.04 | 0.00 0.00 | 1.73 1.74"]}, "curves_in_HSE06": {"columns": "x | Q in u½Å | the cell's energy in eV above its own minimum, of P_O(+2) | of P_O(+1). Brackets mark a point that the curve leaves out, as one charge's electrons are changing their state there or before it, and a dash one that wasn't obtained.", "points": ["-0.31 | -1.58 | 2.682 | (6.727)", "-0.25 | -1.27 | 1.460 | (5.424)", "-0.18 | -0.92 | 0.622 | 4.413", "-0.15 | -0.73 | 0.346 | 4.000", "0.00 | 0.00 | 0.000 | 2.913", "0.14 | 0.72 | 0.163 | 2.136", "0.29 | 1.43 | 0.474 | 1.499", "0.43 | 2.15 | 0.793 | 0.983", "0.57 | 2.86 | 1.047 | 0.579", "0.71 | 3.58 | 1.173 | 0.275", "0.86 | 4.29 | 1.240 | 0.075", "1.00 | 5.01 | 1.326 | 0.000", "1.20 | 6.01 | (1.600) | 0.184", "1.35 | 6.77 | – | 0.636", "1.50 | 7.53 | – | 1.436", "1.65 | 8.26 | – | 2.638"]}, "repeats": {"HSE06_in_78_sites_at_one_k_point": {"level_above_valence_band_eV": 1.67, "distance_u½Å": 4.91, "relaxation_energies_eV": [1.71, 3.35]}, "HSE06_in_350_sites_at_one_k_point": {"level_above_valence_band_eV": 1.77, "distance_u½Å": 5.09, "relaxation_energies_eV": [1.75, 3.3], "barriers_eV": {"electron": 0.74}, "cross_sections_at_300_K_cm²": {"electron": 1.1e-17, "hole": 2.3e-19}}}, "host_crystal": {"primitive_cell_Å": ["2.1019 -2.1019 0.0000", "-2.1019 0.0000 -2.1019", "2.1019 2.1019 0.0000"], "supercell_matrix": [[1, 4, 5], [-1, -2, 3], [3, -2, -1]], "nearest_image_Å": 12.6, "means_over_directions_in_r²SCAN": {"optical_permittivity": 3.01, "static_permittivity": 9.8, "mean_longitudinal_optical_phonon_meV": 89}, "masses_of_one_band_and_valley_in_HSE06": {"electron": {"density_of_states": 0.36, "harmonic_mean": 0.36}, "hole": {"density_of_states": 2.3, "harmonic_mean": 0.86}}}, "notes_on_the_results": {"notes_with_values_in_HSE06_unless_they_name_another_method": ["P_O(+2) is never the lowest charge (a negative U), by at least 0.36 eV: +3 and +1 are equal at 2.10 eV from the valence band's edge.", "At the other charge's structure P_O(+2) has a lower electronic state than the one whose values are given: by 0.30 eV in HSE06 (net spin 3 μB), 0.33 eV in DD-r²SCAN (net spin 3 μB), 0.35 eV in HISS (net spin 3 μB) and 0.21 eV in r²SCAN (net spin 3 μB).", "At the other charge's structure P_O(+1) has a lower electronic state than the one whose values are given: by 2.01 eV in HSE06 (net spin 0 μB), 2.21 eV in HISS (net spin 0 μB) and 1.78 eV in r²SCAN (net spin 0 μB).", "In HSE06, DD-r²SCAN, HISS and r²SCAN an atom moves by over 0.6 Å, so one straight vibration describes the change only roughly.", "In DD-r²SCAN the level stops moving along the line before it reaches the valence band. An excited state, which an extended curve may follow, or other motions could still take it there, so this doesn't show that holes are captured slowly."]}, "run_times": ["HSE06 relaxation and search for lower electronic states in our DFT code, 3 runs (160 atoms): 20 to 37 s each on one H200.", "HSE06 in our DFT code: both charges' relaxations, the points of both curves, and the searches for lower electronic states, 3 runs (78 to 350 atoms): 128 to 977 s each on one H200.", "HSE06 relaxation of the perfect supercell, and band edges in the primitive cell, in our DFT code (160 atoms): 14 s on one H200.", "HSE06 electron–phonon couplings with the band edges in our DFT code, 2 runs (160 to 350 atoms): 70 to 633 s each on one H200.", "DD-r²SCAN in our DFT code: both charges' relaxations, the points of both curves, and the searches for lower electronic states (160 atoms): 361 s on one H200.", "DD-r²SCAN relaxation of the perfect supercell, and band edges in the primitive cell, in our DFT code (160 atoms): 20 s on one H200.", "HISS in our DFT code: both charges' relaxations, the points of both curves, and the searches for lower electronic states (160 atoms): 311 s on one H200.", "HISS relaxation of the perfect supercell, and band edges in the primitive cell, in our DFT code (160 atoms): 35 s on one H200.", "r²SCAN in our DFT code: both charges' relaxations, the points of both curves, and the searches for lower electronic states (160 atoms): 997 s on 32 vCPUs (Intel Xeon).", "r²SCAN relaxation of the perfect supercell, and band edges in the primitive cell, in our DFT code (160 atoms): 13 s on 32 vCPUs (AMD EPYC).", "HSE06 relaxation of the perfect supercell, and band edges in the primitive cell, in our DFT code, 2 runs (78 to 350 atoms): 12 to 18 s each on one H100.", "two points in the RPA on HSE06's orbitals in our DFT code, in the small cell, 2 runs (78 atoms): 128 to 129 s each on one H200."]}